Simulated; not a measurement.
{"formula": "WNi6Rh", "space_group": "I4/mmm", "property": "magnetic ground state among collinear orders", "method": {"name": "r²SCAN", "program": "dft", "known_error": "On metals of V to Ni other than oxides and halides in our tests, it told rightly whether a magnet has a net moment or is an antiferromagnet in 82 of 96, made strong magnets' net moments 14% too large on average, and gave moments to 13 of 22 that have no magnetic order. Its competing phases and elements may have used any of our builds. Put on one zero, their energies agreed within 0.13 meV per atom in nine of ten, but about one magnetic run in fifty ended in another state."}, "notes": ["The moments are spins alone, and a site's is that within a sphere whose radius is about 0.4 of its atom's shortest bond.", "A label such as Ni1 counts that element's sites, in the structure's order.", "The values with spin–orbit coupling rest on a further run, with no atom moved and the spins started along c. All the others leave it out.", "Moments that are too large can reverse the polarisation's sign, as they do in iron.", "In our tests r²SCAN made most magnetic metals' net moments too large, a few by over half. A weak moment can be several times too large, and even a large one may not be real."], "caution": "Some of these results are doubtful; see the notes after them.", "structure": {"cell": {"a": 3.649, "c": 13.884}, "sites": [["W", "2a", 0, 0, 0], ["Ni", "4e", 0, 0, 0.2523], ["Ni", "8g", 0, 0.5, 0.1303], ["Rh", "2b", 0, 0, 0.5]], "relaxed_in": "r²SCAN", "starting_structure": "a calculated one from the Alexandria database"}, "values": {"magnetic_order": "ferromagnetic", "kind_of_order_is_decided_in_this_method": true, "net_moment_μB_per_formula_unit": 2.28, "magnetisation_T": 0.29, "site_moments_μB": {"W": -0.06, "Ni1": 0.73, "Ni2": 0.26, "Rh": 0.08}, "spin_polarisation_at_fermi_level_percent": -43, "with_spin_orbit": {"sizes_of_spin_moments_μB": {"Ni": {"from": 0.26, "to": 0.73}}, "net_spin_moment_μB_per_formula_unit": 2.25}, "without_it_on_the_same_k_points": {"sizes_of_spin_moments_μB": {"Ni": {"from": 0.26, "to": 0.73}}, "net_spin_moment_μB_per_formula_unit": 2.24}, "list_of_orders": [{"order": "parallel spins", "energy_meV_per_magnetic_atom": 0}, {"order": "spins opposed in none of the Ni1–Ni2 pairs at 2.49 Å, none of the Ni1–Ni1 pairs at 2.58 Å, all of the Ni2–Ni2 pairs at 3.62 Å and all of the Ni1–Ni1 pairs at 6.88 Å", "energy_meV_per_magnetic_atom": 19.9}, {"order": "spins opposed in half of the Ni1–Ni2 pairs at 2.49 Å, half of the Ni1–Ni1 pairs at 2.58 Å, all of the Ni2–Ni2 pairs at 3.62 Å and all of the Ni1–Ni1 pairs at 6.88 Å (0.2 to 0.6 μB on only 2/3 of the Ni)", "energy_meV_per_magnetic_atom": 49}]}, "ground_state": {"method": "r²SCAN", "program": "dft", "energy_above_hull_meV_per_atom": 79}, "notes_on_the_results": {"notes": ["By their coarse meshes of k-points, the list's energies can be several meV off.", "The polarisation is averaged over about 0.1 eV, and is negative since it favours the minority spin.", "This is the lowest state found from 23 collinear starts. The list's distances and energies, per magnetic atom, are from rougher runs with fewer k-points, on the structure relaxed from parallel spins. With the two compared states relaxed and with the full k-points, the best other state lies 17.5 meV per magnetic atom higher. The list leaves out further states, from +50 up. The atoms that count as magnetic here are 1/3 of the Ni."]}}